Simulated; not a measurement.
{"formula": "LiNiUS3", "space_group": "P2_1/m", "property": "Bader charges", "method": {"name": "r²SCAN, with Bader's analysis of the density", "program": "our DFT code", "known_error": "In our tests on over 100 crystals, our DFT code's and VASP's mean charges of an element differed by 0.01 e in the median, and by about 0.3 e at most, in perchlorates, where our DFT code's match a calculation with all the electrons."}, "notes": ["Sites are numbered by element in the order of the structure's list, and are given only where an element's atoms differ by 0.05 e or more.", "A Bader charge is not an oxidation state: in a salt it's usually smaller, and in an alloy it also counts how the atoms share the space.", "Our own script averages the atoms' charges, and gives any maximum of the density on a bond between two like atoms of a non-metal or metalloid to those atoms.", "Electrons between the atoms, as in an electride, count as an atom's unless the density has a maximum there.", "The values leave out spin–orbit coupling.", "The remaining notes are on the crystal's structure and ground state.", "A partly filled 5f shell has several states in r²SCAN, and a calculation can end in one that is up to 0.1 eV per atom above the lowest, with another gap and another ranking of the magnetic orders.", "The ground state's moments on uranium are the spins alone, without the orbital moments that spin–orbit coupling brings. The real moments on uranium, and their order, may be quite different, or they may vanish.", "r²SCAN puts the filled 5f levels of uranium too high and the empty ones too low, which can close a gap, and then makes its magnetic order unreliable.", "Without a U, r²SCAN can turn an insulating sulfide or selenide with moments into a metal, as r²SCAN did GaV₄S₈ in our tests, though most such metals had no gap in HSE06 either.", "r²SCAN can give a metal moments that are too large, or that the real one lacks, and can choose the wrong order."], "caution": "The crystal's structure or ground state is in some doubt; see the notes after the results.", "structure": {"cell": {"a": 7.554, "b": 3.704, "c": 8.179, "beta": 102.17}, "sites": [["Li", "2e", 0.1477, 0.25, 0.146], ["Ni", "2e", 0.591, 0.25, 0.5867], ["U", "2e", 0.6801, 0.25, 0.2338], ["S", "2e", 0.0858, 0.25, 0.8333], ["S", "2e", 0.2857, 0.25, 0.4947], ["S", "2e", 0.5931, 0.25, 0.8642]], "relaxed_in": "r²SCAN", "starting_structure": "a calculated one from the Alexandria database"}, "values": {"mean_charges_e": {"Li": 0.9, "Ni": 0.41, "U": 2.03, "S": -1.12}, "charges_of_unlike_sites_e": {"S1": -1.24, "S2": -0.95, "S3": -1.15}, "mean_basin_volumes_Å3": {"Li": 3.7, "Ni": 11.4, "U": 19.3, "S": 25.8}}, "ground_state": {"method": "r²SCAN", "program": "our DFT code", "energy_above_hull_meV_per_atom": 36, "magnetic_order": "ferrimagnetic", "kind_of_order_is_decided_in_this_method": false}, "notes_on_the_results": {"notes": ["The remaining notes are on the crystal's structure and ground state.", "The magnetic order is undecided, since the lowest states are too close to rank with confidence.", "Spin–orbit coupling takes the ground state's density of states at the Fermi level from 0.27 to 0.33 per eV per atom."]}, "run_times": {"this_property": ["Our DFT code, r²SCAN single point with Bader charges (12 atoms, 400 k-points, spin-polarised): 2.2 min on 16 vCPUs (Intel Xeon)."]}}